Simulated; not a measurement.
{"formula": "Sb4Te3", "space_group": "R-3m", "property": "dilute substitutional solute", "of": {"solute": "Cr"}, "method": {"name": "r²SCAN+rVV10 supercell, relaxed in a fixed cell and corrected for its strain", "program": "dft", "known_error": "In pure non-magnetic metals, plain r²SCAN missed 22 measured heats of solution by 0.13 eV on average and up to 0.5, 32 changes of volume by 0.6 Å³ and up to 3.8, with transition metals' the worst, and 18 bindings with a vacancy by 0.07 eV and up to 0.2, and all three heats at saturation were 0.3 to 0.7 eV too high; no compound was checked."}, "notes": ["One atom of Cr took the place of one of Sb or Te in a supercell of 98 atoms that repeats every 11.4 Å, and the atoms were relaxed in the fixed cell. Each of seven unlike sites was calculated.", "An element's sites are numbered in the order in which the structure lists them.", "The values leave out spin–orbit coupling."], "caution": "Some of these results are doubtful; see the notes after them.", "values": {"replaces": "Sb", "site": ["Sb", "6c", 0, 0, 0.2507], "heat_of_solution_from_its_element_eV": -0.51, "chemical_potential_of_the_replaced_atom_for_that_heat_from_its_element_eV": 0.0, "heat_of_solution_at_saturation_eV": 0.3, "change_of_volume_Å3_per_solute_atom": -14.8, "solute_moment_μB": 3.4}, "structure": {"cell": {"a": 4.302, "c": 84.315}, "sites": [["Sb", "6c", 0, 0, 0.0319], ["Sb", "6c", 0, 0, 0.2507], ["Sb", "6c", 0, 0, 0.3195], ["Sb", "6c", 0, 0, 0.4626], ["Te", "6c", 0, 0, 0.1058], ["Te", "6c", 0, 0, 0.1841], ["Te", "6c", 0, 0, 0.3958]], "relaxed_in": "r²SCAN+rVV10", "starting_structure": "a measured one from the Crystallography Open Database"}, "ground_state": {"method": "r²SCAN+rVV10", "program": "dft", "energy_above_hull_meV_per_atom": 2, "magnetic_order": "none"}, "notes_on_the_results": {"notes": ["Its heat of solution on Sb2 is −0.51 eV, counted from antiferromagnetic bcc Cr (space group Im-3m), so dissolving it gives off heat. That is for the growth of the host that favours the solute most, with a chemical potential, counted from the element at 0 K, of 0.00 eV for Sb, in equilibrium with elemental Sb. The heat would be −0.49 eV on Sb4, 0.89 eV on Sb1, 1.05 eV on Te2, 1.18 eV on Sb3, 1.25 eV on Te3 and 1.85 eV on Te1, in the growth that favours each. At saturation the heat on Sb2 is 0.30 eV, with chemical potentials, counted from the elements at 0 K, of −0.81 eV for Cr and 0.00 eV for Sb, in equilibrium with elemental Sb, solid Sb₈Te₉ and solid Cr₂Te₃ from the Materials Project. The higher the heat at saturation, the less dissolves. r²SCAN puts the magnetic metal Cr too low in energy beside many of its compounds, so a heat that is counted from it may be some tenths of an eV too high, above all where the solute loses its moment.", "With the Cr on Sb2, relaxing moves the nearest atoms: 6 Te by 0.18 to 0.28 Å inwards. The Cr ends 0.17 Å off the site, and as nearest neighbours has 6 Te at 2.83 to 2.89 Å. By the cell's stress and the host's bulk modulus, each atom of Cr would shrink the crystal by 14.8 Å³, or 46% of a mean atom's volume. The Cr has a moment of 3.42 μB. A real solute's may fluctuate or be screened, which this calculation can't show, and its size and heat depend on it. The cell has a net moment of 3.27 μB, along the solute's.", "On Sb4 the Cr would change the volume by −15.1 Å³, has a moment of 3.37 μB, and has 6 Te at 2.82 to 2.91 Å. On Sb1 it would change the volume by −18.1 Å³, ends 0.53 Å off the site, has a moment of 3.64 μB, and has 3 Sb at 2.86 Å and 3 Te at 2.98 Å. On Te2 it would change the volume by −21.2 Å³, ends 0.83 Å off the site, has a moment of 3.70 μB, and has 3 Sb at 2.92 Å and 3 Te at 2.97 Å. On Sb3 it would change the volume by −19.6 Å³, has a moment of 3.63 μB, and has 6 Sb at 2.81 to 3.09 Å.", "No site between the atoms was calculated. Each cell was relaxed again after the Cr had been pushed 0.3 Å off its place, so that no symmetry could hold it. That gained no more than 0.02 eV. A lower form may still have been missed. Zero-point motion and the entropy of vibrations are left out.", "Only the neutral solute was calculated. The host's bands only touch or overlap slightly, so the real crystal may have a gap, and a charged solute may then cost less.", "The remaining notes are on the crystal's structure and ground state.", "The ground state's bands, in r²SCAN+rVV10, touch or overlap only slightly, and that functional can close a real gap."]}, "run_times": {"this_property": ["Choice of a supercell: 2 s on 16 vCPUs (AMD EPYC).", "r²SCAN+rVV10 single point (14 atoms, 168 k-points): 2.4 min on 4 vCPUs (Intel Xeon 6975P-C).", "r²SCAN+rVV10 single point, 16 runs: from 25 s (14 atoms, 168 k-points) to 10 min (98 atoms, 24 k-points, spin-polarised) on 16 vCPUs (AMD EPYC), summing to 80 min.", "r²SCAN+rVV10 relaxation in a fixed cell, 28 runs (98 atoms, 4 k-points): from 1.7 min (6 steps) to 9.1 min (24 steps) on 16 vCPUs (AMD EPYC), summing to 2.0 h.", "Together these used 53 vCPU-hours.", "Its runs, timed or not, include those on the perfect crystal, but not any shared ones behind its elements' energies and its competing phases."]}}